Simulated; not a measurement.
{"formula": "Zr2Al", "space_group": "I4/mcm", "property": "orbital make-up of the electronic states", "method": {"name": "r²SCAN, with Löwdin's projections of the states", "program": "our DFT code", "known_error": "In our tests on 61 crystals, our DFT code and VASP agreed within 0.05 eV on a centre and 1 point on a share nine times in ten, but another choice of orbitals often changes a share by 10 to 60% of itself, and typically moves a centre by 0.1 eV, or by 0.3 for an early metal's d and 0.7 for a metal's p."}, "notes": ["Our DFT code projects the states on free atoms' orbitals, made orthogonal by Löwdin's method, and our own script averages over energy, so counts and shares are approximate.", "A shell's centre is the mean energy of the middle 80% of its filled states, over all its element's atoms, and its marks are the means around their 10% and 90% points. Its count includes its share of the bonds, so a formally empty shell has one too.", "Energies are from the Fermi level, and states are counted down to −17 eV. A shell may have gaps between its marks, so its centre is a mean and needn't be a level. Weight in a distant band can pull a mark far out, and the centre too.", "Densities of states are of both spins, and are converged to about 5%, except beside narrow peaks and in dips. Those at the Fermi level are averaged over about 0.1 eV, so beside a steep edge they take in its tail.", "The rest of the states lies in shells that aren't named, such as most elements' outer s, or in no orbital, as between the atoms. Most metals' empty p shells aren't projected on, so their neighbours' counts and shares take in part of that weight.", "The remaining notes are on the crystal's structure and ground state.", "A real form can lie above another if it is made at high pressure or temperature. DFT can also misrank two forms, as r²SCAN puts rutile above anatase, and hcp Co above bcc."], "caution": "The crystal's structure or ground state is in some doubt; see the notes after the results.", "structure": {"cell": {"a": 6.826, "c": 5.415}, "sites": [["Zr", "8h", 0.1515, 0.6515, 0], ["Al", "4a", 0, 0, 0.25]], "relaxed_in": "r²SCAN", "starting_structure": "a calculated one from the Materials Project"}, "values": {"filled_shells": {"Zr 4d": {"electrons_per_atom": 3.0, "centre_eV": -1.0, "lower_mark_eV": -3.1, "upper_mark_eV": -0.2}, "Al 3p": {"electrons_per_atom": 2.4, "centre_eV": -1.89, "lower_mark_eV": -4.8, "upper_mark_eV": -0.3}}, "states_at_the_fermi_level_per_eV_per_atom": 0.94, "mean_states_per_eV_per_atom_in_ranges_from_the_fermi_level": {"−1.5 to 0 eV": 1.36, "−0.3 to 0 eV": 1.42, "0 to 0.3 eV": 0.81, "0 to 1.5 eV": 0.62}, "shares_at_the_fermi_level_percent": {"Zr 4d": 73, "Al 3p": 17, "the rest": 11}, "states_at_the_fermi_level_per_eV_per_atom_of_its_element": {"Zr 4d": 1.02, "Al 3p": 0.46}}, "ground_state": {"method": "r²SCAN", "program": "our DFT code", "energy_above_hull_meV_per_atom": 47, "magnetic_order": "none"}, "notes_on_the_results": {"notes": ["Within 1.5 eV of the Fermi level the density of states, per eV and atom and averaged over about 0.1 eV, is highest (2.12) at −0.70 eV. It stays above half of that from −1.08 to −0.08 eV. Within 1.5 eV of the Fermi level it is lowest (0.40) at +0.50 eV.", "The remaining notes are on the crystal's structure and ground state.", "Another structure of this formula, one from the Materials Project in space group P6_3/mmc, lies 36 meV per atom below the crystal."]}, "run_times": {"this_property": ["Our DFT code, r²SCAN single point with density of states (6 atoms, 9×9×9 k-mesh, 16×16×16 k-mesh for the density of states): 9 s on 16 vCPUs (AMD EPYC)."]}}